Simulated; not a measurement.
{"formula": "PbGd2Br2", "space_group": "P-3m1", "property": "refractive index and optical absorption", "method": {"name": "r²SCAN+rVV10 by independent particles, moved to HSE06's gap, without excitons, local fields, phonons or spin–orbit coupling", "program": "dft", "known_error": "In our test on PbTe, whose gap spin–orbit coupling nearly closes, this method falsely made it a solar cell of 28% efficiency."}, "notes": ["Spin–orbit coupling, which is left out, may change the gap and this spectrum.", "The onsets share the error of HSE06's gap. In our tests on ten halides of Tl or Pb, HSE06 without spin–orbit coupling missed the measured gap by 0.3 eV on average, either way.", "The remaining notes are on the crystal's structure and ground state.", "Without spin–orbit coupling, the gap in r²SCAN+rVV10 of a compound of Pb, Bi or Po can be far wider than the real one, as it is in PbTe and Bi₂Te₃.", "With spin–orbit coupling a gap in r²SCAN+rVV10 is usually too narrow, so it needn't be nearer the real one than the gap without.", "r²SCAN+rVV10 can choose the wrong magnetic order, or give one to a crystal that really has none."], "caution": "Some of these results are doubtful; see the notes after them.", "values": {"refractive_index_at_long_wavelengths": 3.63, "electronic_permittivity": 13.4, "refractive_index_at_589_nm": 2.08, "refractive_index_at_589_nm_by_polarisation": {"across c": 1.45, "along c": 3.33}, "birefringence_at_long_wavelengths": 1.066, "birefringence_at_589_nm": 1.88, "abbe_number": null, "onset_of_direct_absorption_at_1_per_μm_eV": 0.81, "onset_above_band_gap_eV": 0.57, "onset_of_direct_absorption_at_10_per_μm_eV": 0.91, "direct_absorption_at_589_nm_per_μm": 22, "efficiency_of_an_ideal_solar_cell_0.5_μm_thick_by_direct_absorption_percent": 1.9}, "structure": {"cell": {"a": 4.34, "c": 9.833}, "sites": [["Pb", "1a", 0, 0, 0], ["Gd", "2d", "1/3", "2/3", 0.1804], ["Br", "2d", "1/3", "2/3", 0.6519]], "relaxed_in": "r²SCAN+rVV10", "starting_structure": "a calculated one from the Alexandria database"}, "ground_state": {"method": "r²SCAN+rVV10", "program": "dft", "energy_above_hull_meV_per_atom": 43, "magnetic_order": "antiferromagnetic"}, "notes_on_the_results": {"notes": ["Spin–orbit coupling takes much of r²SCAN+rVV10's gap, so this spectrum, which lacks it, may be far from the real one.", "Every transition is moved up by 0.19 eV, which makes the least direct gap 0.81 eV, as in HSE06. The band gap in HSE06 is 0.24 eV, and without phonons nothing is absorbed between the two.", "The transition across r²SCAN+rVV10's least direct gap, at M, is allowed: its Kane energy 2|p|²/m is 1.37 eV, as a mean over polarisations (2.1 across c and 0.00 along c).", "Some polarisation reaches 1 per μm at 0.81 eV, and at 1.36 eV all of them do, a spread of 0.55 eV. By axis, it is first reached at 0.81 eV across c and 1.36 eV along c.", "Up to 8 eV, the mean ε₂, smoothed by 0.1 eV, has 5 peaks, of which the lowest in energy and the most prominent are 17 at 1.1 eV, 8.7 at 1.7 eV, 6.0 at 4.9 eV and 7.0 at 6.1 eV.", "Light of 589 nm lies above the direct gap, so the index there is the real part of a complex one, which we haven't tested and which can change fast with the wavelength. The mean index rises by 0.2180 from 656 to 486 nm, for an Abbe number of 5.0, which doesn't count, since the crystal absorbs at or near those wavelengths.", "The mean indices, the absorption, its onsets and the efficiency are from n and k averaged over the three principal polarisations, whose permittivities are the eigenvalues of the complex tensor. The electronic permittivity is the mean of those eigenvalues in the static limit, and so needn't be the mean index squared. At 589 nm the three polarisations have indices of 1.45, 1.45 and 3.33, and coefficients 4πk/λ of 25, 25 and 18 per μm. Where the polarisations differ much, a real film or powder can be far from their mean, depending on its grains' size and orientation.", "Sunlight (AM1.5G) offers 69.0 mA/cm² above the band gap of 0.24 eV, of which a film 500 nm thick on a mirror, with no reflection at its front, absorbs 53.9 by direct transitions. With only the radiative loss of a perfect absorber with that gap, a film's efficiency would be 1.9%.", "In a magnet one shift for all transitions is crude, and those within an ion's own shell, which colour many such crystals, are missing. Local fields would lower the index and the absorption most for light polarised perpendicular to its layers. In our tests on four layered semiconductors, that index less the one within the layers was 0.2 to 0.6 too high, so a large birefringence may be half the real one, and a small one many times too small or of the wrong sign. With Pb, spin–orbit coupling could lower the edge by anything from almost nothing to about 1.2 eV, and no value from this spectrum is corrected for that. If p, d or f levels of Pb form a band edge, spin–orbit coupling mixes them, which can shrink the spread between polarisations. r²SCAN+rVV10 misplaces the f levels of Gd, so the transitions from or to them are unreliable."]}, "run_times": {"this_property": ["HSE06 single point with band energies, 3 runs (5 atoms, 75 k-points, spin-polarised): from 47 s (bands at 5 k-points) to 55 s (bands at 7 k-points) on 16 vCPUs (Intel Xeon), summing to 2.5 min.", "PBEsol+U single point, 2 runs (5 atoms, 36 k-points, spin-polarised): 7 to 8 s each on 4 vCPUs (Intel Xeon).", "PBEsol+U search for the lowest filling of the orbitals (5 atoms, 36 k-points, spin-polarised, light settings): 12 s on 4 vCPUs (Intel Xeon).", "r²SCAN+rVV10 single point with independent-particle optics (5 atoms, 243 k-points, 85 bands, k·p interpolation between the k-points, spin-polarised): 1.9 min on 4 vCPUs (Intel Xeon).", "r²SCAN+rVV10 single point with independent-particle optics (5 atoms, 243 k-points, 1 k-point for the optics, 33 empty bands, spin-polarised): 2.5 min on 4 vCPUs (Intel Xeon).", "Together these used 60 vCPU-minutes."]}}